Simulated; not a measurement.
{"formula": "C5H8NO3PS", "space_group": "P2_1/c", "property": "band gap", "method": {"name": "HSE06, without phonons or spin–orbit coupling, but for the values that name the coupling", "program": "dft", "known_error": ""}, "notes": ["Coordinates of k are in the reciprocal axes of the conventional cell."], "values": {"band_gap_eV": 3.6, "gap_type": "indirect, but nearly direct", "valence_top_at": "Γ", "conduction_bottom_at": "zone-boundary point k = (0, 0.5, 0.5)", "least_direct_gap_eV": 3.61, "least_direct_gap_at": "Γ", "band_gap_with_spin_orbit_eV": 3.6}, "structure": {"cell": {"a": 6.536, "b": 8.948, "c": 13.582, "beta": 107.3}, "sites": [["C", "4e", 0.1431, 0.0669, 0.3308], ["C", "4e", 0.1552, 0.1712, 0.4083], ["C", "4e", 0.1935, 0.582, 0.8565], ["C", "4e", 0.2205, 0.1251, 0.5099], ["C", "4e", 0.2566, 0.6226, 0.9592], ["H", "4e", 0.095, 0.1003, 0.2506], ["H", "4e", 0.1141, 0.2127, 0.8908], ["H", "4e", 0.1865, 0.6659, 0.7981], ["H", "4e", 0.2359, 0.1997, 0.5744], ["H", "4e", 0.2965, 0.7357, 0.9866], ["H", "4e", 0.3209, 0.5547, 0.1103], ["H", "4e", 0.2957, 0.5224, 0.439], ["H", "4e", 0.4578, 0.2329, 0.7666], ["P", "4e", 0.4394, 0.5084, 0.3099], ["O", "4e", 0.2676, 0.5542, 0.3662], ["O", "4e", 0.3552, 0.1449, 0.7555], ["O", "4e", 0.4097, 0.6231, 0.224], ["N", "4e", 0.2693, 0.5191, 0.0323], ["S", "4e", 0.268, 0.5084, 0.5922]], "relaxed_in": "r²SCAN+rVV10", "starting_structure": "a measured one from the Crystallography Open Database"}, "ground_state": {"method": "r²SCAN+rVV10", "program": "dft", "energy_above_hull_meV_per_atom": 135, "band_gap_eV": 2.66, "magnetic_order": "none"}, "notes_on_the_results": {"notes": ["Spin–orbit coupling doesn't change the gap in r²SCAN on this structure, and so is taken not to change HSE06's."]}, "run_times": {"this_property": ["HSE06 single point with band energies (76 atoms, 18 k-points, bands at 7 k-points): 37 s on 32 vCPUs (Intel Xeon).", "r²SCAN single point, 2 runs (76 atoms): 12 s (16 k-points) and 31 s (60 k-points) on 16 vCPUs (Intel Xeon).", "r²SCAN single point with band energies, 2 runs (76 atoms, 16 k-points): 49 s (bands at 26 k-points) and 75 s (bands at 63 k-points) on 16 vCPUs (Intel Xeon).", "r²SCAN+SOC single point with band energies (76 atoms, 16 k-points, with a search for the band edges over many further k-points): 50 s on 16 vCPUs (Intel Xeon).", "Together these used 78 vCPU-minutes.", "Of these, the runs added for a study of the band edges with spin–orbit coupling (methods run: r²SCAN, r²SCAN+SOC) used 58 vCPU-minutes.", "A calculation may also rest on runs that weren't added for it."]}}